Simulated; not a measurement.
{"formula": "K3Ca2SbO6", "space_group": "C2/m", "property": "band gap", "method": {"name": "HSE06, without phonons or spin–orbit coupling, but for the values that name the coupling", "program": "dft", "known_error": "In our tests on crystals other than halides to which it gave 4 to 6 eV, HSE06 missed 14 measured band gaps by 0.4 eV on average, nearly always too narrow, and 28 edges of absorption by as much, either way."}, "notes": ["HSE06's band edges were sought on its k-mesh, at points where the ground state's bands lie at or near their edges, and where its own levels pointed to a narrower gap. So a place that symmetry doesn't fix is usually taken from those bands, and is only rough.", "The change that spin–orbit coupling makes to the gap is from HSE06 made self-consistent with it.", "Coordinates of k are in the reciprocal axes of the conventional cell."], "values": {"band_gap_eV": 4.51, "gap_type": "indirect", "valence_top_at": "near k = (0.1, 1, 0.34)", "conduction_bottom_at": "Γ", "least_direct_gap_eV": 4.71, "least_direct_gap_at": "Γ", "band_gap_with_spin_orbit_eV": 4.51, "least_direct_gap_with_spin_orbit_eV": 4.71}, "structure": {"cell": {"a": 5.857, "b": 10.13, "c": 6.421, "beta": 107.82}, "sites": [["K", "2a", 0, 0, 0], ["K", "4g", 0, 0.3291, 0], ["Ca", "4h", 0, 0.1664, 0.5], ["Sb", "2d", 0, 0.5, 0.5], ["O", "4i", 0.2728, 0, 0.6854], ["O", "8j", 0.207, 0.3548, 0.6846]], "relaxed_in": "r²SCAN", "starting_structure": "a calculated one from the Alexandria database"}, "ground_state": {"method": "r²SCAN", "program": "dft", "energy_above_hull_meV_per_atom": 0, "band_gap_eV": 3.48, "band_gap_with_spin_orbit_eV": 3.48, "magnetic_order": "none"}, "run_times": {"this_property": ["HSE06 single point with band energies, 2 runs (12 atoms): 5 s (3×3×3 k-mesh, bands at 1 k-point) and 8 s (30 k-points, bands at 6 k-points) on 16 vCPUs (AMD EPYC).", "HSE06+SOC single point with band energies (12 atoms, 3×3×3 k-mesh, bands at 1 k-point): 55 s on 16 vCPUs (Intel Xeon).", "Together these used 18 vCPU-minutes."]}}